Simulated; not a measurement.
{"formula": "CuMnTeO6", "space_group": "Pc", "property": "Bader charges", "method": {"name": "r²SCAN+U (U = 3 eV on Cu and 1.7 eV on Mn), with Bader's analysis of the density", "program": "our DFT code", "known_error": "In our tests on over 100 crystals, our DFT code's and VASP's mean charges of an element differed by 0.01 e in the median, and by about 0.3 e at most, in perchlorates, where our DFT code's match a calculation with all the electrons."}, "notes": ["A Bader charge is not an oxidation state: in a salt it's usually smaller, and in an alloy it also counts how the atoms share the space.", "Our own script averages the atoms' charges, and gives any maximum of the density on a bond between two like atoms of a non-metal or metalloid to those atoms.", "The values leave out spin–orbit coupling.", "The remaining notes are on the crystal's structure and ground state.", "In our tests on ten oxides and oxychlorides of divalent Cu, the gap in r²SCAN with a U missed measured ones by 0.4 eV on average, and was from 1.0 too narrow to 0.4 too wide.", "r²SCAN+U can choose the wrong magnetic order, or give one to a crystal that really has none.", "Where Cu is beyond divalent, the gap and the moments can be false: r²SCAN with a U gave both to LaCuO₃, whose films are paramagnetic metals (Wang et al., arXiv:2504.07369, 2025).", "With a U, an order of the d orbitals can distort a crystal far more than it really does."], "structure": {"cell": {"a": 4.562, "b": 4.561, "c": 9.962, "beta": 115.95}, "sites": [["Cu", "2a", 0, 0.2492, 0], ["Mn", "2a", 0.3324, 0.26, 0.3313], ["Te", "2a", 0.6669, 0.2393, 0.6671], ["O", "2a", 0.0242, 0.4372, 0.8281], ["O", "2a", 0.3117, 0.0634, 0.4968], ["O", "2a", 0.3761, 0.4647, 0.1766], ["O", "2a", 0.6184, 0.0313, 0.8235], ["O", "2a", 0.6835, 0.4366, 0.4981], ["O", "2a", 0.9733, 0.0635, 0.1703]], "relaxed_in": "r²SCAN+U (U = 3 eV on Cu and 1.7 eV on Mn)", "starting_structure": "a calculated one from the Alexandria database"}, "values": {"mean_charges_e": {"Cu": 1.36, "Mn": 2.06, "Te": 3.43, "O": -1.14}, "mean_basin_volumes_Å3": {"Cu": 8.2, "Mn": 6.8, "Te": 8.6, "O": 11.6}}, "ground_state": {"method": "r²SCAN+U", "program": "our DFT code", "energy_above_hull_meV_per_atom": 11, "magnetic_order": "ferrimagnetic"}, "notes_on_the_results": {"notes": ["The remaining notes are on the crystal's structure and ground state.", "The crystal's relaxation began in space group P4_2nm with 18 atoms in the primitive cell, and didn't keep that symmetry."]}, "run_times": {"this_property": ["Our DFT code, r²SCAN+U single point with Bader charges (36 atoms, 96 k-points, spin-polarised): 2.7 min on 16 vCPUs (AMD EPYC)."]}}